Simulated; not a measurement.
{"formula": "SrCaCu2Zn2", "space_group": "P-3m1", "property": "Bader charges", "method": {"name": "r²SCAN, with Bader's analysis of the density", "program": "our DFT code", "known_error": "In our tests on over 100 crystals, our DFT code's and VASP's mean charges of an element differed by 0.01 e in the median, and by about 0.3 e at most, in perchlorates, where our DFT code's match a calculation with all the electrons."}, "notes": ["A Bader charge is not an oxidation state: in a salt it's usually smaller, and in an alloy it also counts how the atoms share the space.", "Our own script averages the atoms' charges, and gives any maximum of the density on a bond between two like atoms of a non-metal or metalloid to those atoms.", "Electrons between the atoms, as in an electride, count as an atom's unless the density has a maximum there."], "values": {"mean_charges_e": {"Sr": 1.35, "Ca": 1.37, "Cu": -0.83, "Zn": -0.54}, "mean_basin_volumes_Å3": {"Sr": 20.7, "Ca": 14.2, "Cu": 24.5, "Zn": 24.0}}, "structure": {"cell": {"a": 4.311, "c": 8.196}, "sites": [["Sr", "1a", 0, 0, 0], ["Ca", "1b", 0, 0, 0.5], ["Cu", "2d", "1/3", "2/3", 0.2727], ["Zn", "2d", "1/3", "2/3", 0.7281]], "relaxed_in": "r²SCAN", "starting_structure": "a calculated one from the Alexandria database"}, "ground_state": {"method": "r²SCAN", "program": "our DFT code", "energy_above_hull_meV_per_atom": 35, "magnetic_order": "none"}, "repeats": [{"of": "Bader's analysis", "report": ["The program critic2 divided VASP's r²SCAN density of our DFT code's structure among the atoms by Bader's method.", "Bader charges, in e, as each element's mean: Sr +1.35, Ca +1.36, Cu −0.83 and Zn −0.53."]}], "run_times": {"this_property": ["Our DFT code, r²SCAN single point with Bader charges (6 atoms, 972 k-points): 24 s on 4 vCPUs (AMD EPYC)."]}}